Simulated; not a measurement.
{"formula": "Ba5Bi2O10", "space_group": "Cc", "property": "point defect", "of": {"defect": "interstitial O"}, "method": {"name": "r²SCAN supercell at one k-point, searched from several starting structures in PBEsol, corrected for its size, and set against HSE06's band edges", "program": "VASP 6.6.1, with our DFT code for the band edges and the permittivity, and pydefect 0.10.1 for the correction"}, "notes": ["Charges from +4 to −2 were calculated, in a supercell of 102 atoms whose images lie 10.8 Å apart. There, at one mean-value k-point, away from Γ, VASP relaxed 22 defect structures with PBEsol, and then, with r²SCAN, the best at each charge that the defect held. A relaxation stops, often at its first step in the second functional, once it is predicted to gain under 4 meV more in the first or 8 meV in the second, and that gain is counted. One that runs out of steps may have up to 50 meV left. The size correction (after Kumagai and Oba) uses a static permittivity of 18 to 23 by axis.", "Each charge's spin was chosen at a k-point that splits degenerate levels, and in PBEsol unless another came close there, so a higher one may be the true one. Only its likeliest places were calculated, so a lower one may have been missed. Only the nearest neighbours are listed, so longer bonds may be left out.", "The remaining notes are on the crystal's structure and ground state.", "The gap in r²SCAN is typically 20 to 30% too narrow, by our tests."], "caution": "Some of these results are doubtful; see the notes after them.", "structure": {"cell": {"a": 6.254, "b": 10.869, "c": 18.474, "beta": 88.55}, "sites": [["Ba", "4a", 0, 0.0088, 0], ["Ba", "4a", 0.0223, 0.0145, 0.7442], ["Ba", "4a", 0.0226, 0.3175, 0.8951], ["Ba", "4a", 0.0475, 0.3409, 0.3507], ["Ba", "4a", 0.505, 0.1685, 0.6235], ["Bi", "4a", 0.0241, 0.3473, 0.7042], ["Bi", "4a", 0.4951, 0.1716, 0.0416], ["O", "4a", 0.0899, 0.4811, 0.2439], ["O", "4a", 0.182, 0.2136, 0.4779], ["O", "4a", 0.2532, 0.3829, 0.6112], ["O", "4a", 0.2119, 0.2353, 0.0032], ["O", "4a", 0.2562, 0.2541, 0.7586], ["O", "4a", 0.2699, 0.1843, 0.2745], ["O", "4a", 0.3157, 0.067, 0.1256], ["O", "4a", 0.4463, 0.4184, 0.3729], ["O", "4a", 0.5182, 0.0174, 0.9781], ["O", "4a", 0.4655, 0.3077, 0.132]], "relaxed_in": "r²SCAN", "starting_structure": "a guess, made by putting other elements into another crystal's structure, and relaxing or resizing it with learned potentials"}, "values": {"stable_charges": null, "transition_levels": null, "formation_energy_with_fermi_level_at_valence_band_top_eV": null, "formation_energy_with_fermi_level_in_mid_gap_eV": null}, "ground_state": {"method": "r²SCAN", "program": "our DFT code", "energy_above_hull_meV_per_atom": 5, "magnetic_order": "none"}, "notes_on_the_results": {"notes": ["The band edges are HSE06's, by our DFT code, 2.8 eV apart. Aligned by the mean electrostatic potential, HSE06's valence-band top lies 0.71 eV below r²SCAN's, and its conduction-band bottom 0.28 eV above r²SCAN's, whose gap is 1.80 eV with the supercell's settings. These values leave out spin–orbit coupling, which widens the ground state's gap by 0.02 eV. Unless it is said below, a deep level stays put while those edges move, so its depth changes by that edge's shift.", "The defect's levels aren't settled, since at a charge of +4, +3 and +2 a run didn't finish or didn't settle.", "The study goes on without counting those runs of the defect, so none of the numbers below is settled. That leaves no calculated state at a charge of +4 and +3, though one there may be stable. It may lie far lower, so any formation energy below may be far too high, and any charge beyond those that were calculated is a guess. As the Fermi level rises through the gap, the defect's charge goes from +1 to 0, then −2. (+1/0) lies 1.03 eV above the valence-band top and 1.76 eV below the conduction-band bottom. (0/−2) lies 2.31 eV above the valence-band top and 0.48 eV below the conduction-band bottom. It takes more than one electron at once (negative U), and there the charge −1 lies 0.22 eV higher.", "At a charge of −2, it has 4 Ba at 2.41 to 2.74 Å and 1 O at 2.87 Å. At a charge of 0, it has 1 O at 1.49 Å. At a charge of +1, with one unpaired electron and 90% of the atoms' spin on two O, it has 1 O at 1.37 Å.", "Formation energy, not settled: 0.23 eV with the Fermi level in mid-gap (−0.80 eV at the valence-band top and −0.73 eV at the conduction-band bottom), with a chemical potential, counted from the element at 0 K, of −1.03 eV for O, in equilibrium with solid Ba₄Bi₂O₉ (structure by analogy) and solid Ba₂BiO₄ (structure by analogy). By these energies the crystal can't form from O₂ at 1000 K and 1 bar (−1.10 eV for O), so, of the growths that its competing phases allow, the one that needs the least of that gas is taken, whether or not it is the best. Where the energy is below zero, the defect would form until it had moved the Fermi level. These energies put the crystal 5 meV per atom above its competing phases of other formulas, which is within the functional's error, so it is taken as level with them, which narrows the chemical potentials' range or fixes them.", "At a charge of +1 the defect can capture an electron from the conduction-band bottom, which frees 1.76 eV. Its luminescence isn't settled, since its levels aren't, so these numbers are only for information. The atoms then move, by 5.4 amu^½ Å in mass-weighted distance, and give 1.16 eV to phonons, so the emission peaks at 0.59 eV. Of that relaxation, 0.25 eV is the correction for the cell's size, mostly for the ions' polarisation beyond it. The motion and its forces are only those within the cell. By the forces that set off that motion, the phonons' mean energy is 69 meV, and so the Huang–Rhys factor is 17. That makes the band 0.67 eV wide at half its height in the cold, and 0.71 eV at 300 K. The two states' parabolas cross 0.08 eV up, which is the classical barrier to capture without light. Any error in HSE06's gap passes into these energies.", "At a charge of +4 and +2 at least one starting structure didn't settle, or rearranged the whole cell, and is left out.", "The remaining notes are on the crystal's structure and ground state.", "The crystal's relaxation moved far from the starting structure."], "on_the_method": {"known_error": "This sort of defect wasn't checked systematically, but donors' levels deeper than 0.1 eV were 0.4 eV from measured ones on average, and anion vacancies' 0.6 eV; formation energies were 0.5 eV off for Schottky and Frenkel pairs, nearly all in halides, and a like calculation of neutral oxygen vacancies was 0.8 eV off."}}, "run_times": {"this_property": ["Our DFT code, r²SCAN single point (34 atoms, 16 k-points): 43 s on 4 vCPUs (Intel Xeon).", "Our DFT code, HSE06 single point with band energies (34 atoms, 16 k-points, bands at 1 k-point): 4.3 min on 32 vCPUs (Intel Xeon).", "Our DFT code, r²SCAN single point with band energies (34 atoms, 30 k-points, bands at 4 k-points): 26 s on 16 vCPUs (Intel Xeon).", "Our DFT code, r²SCAN DFPT Γ-point phonons, permittivity and Born charges with their ground state (34 atoms, 30 k-points, further k-points of its own for the field's response): 3.1 min on 16 vCPUs (AMD EPYC).", "pydefect, finite-size charge corrections, 20 runs: 2 to 5 s each on 4 vCPUs, summing to 60 s.", "Its runs, timed or not, include those on the perfect crystal, and any on an element, but not those behind its hull of competing phases."]}}